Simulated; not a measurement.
{"formula": "Ti4V3Mo4", "space_group": "C2/m", "property": "Bader charges", "method": {"name": "r²SCAN, with Bader's analysis of the density", "program": "our DFT code", "known_error": "In our tests on over 100 crystals, our DFT code's and VASP's mean charges of an element differed by 0.01 e in the median, and by about 0.3 e at most, in perchlorates, where our DFT code's match a calculation with all the electrons."}, "notes": ["Sites are numbered by element in the order of the structure's list, and are given only where an element's atoms differ by 0.05 e or more.", "A Bader charge is not an oxidation state: in a salt it's usually smaller, and in an alloy it also counts how the atoms share the space.", "Our own script averages the atoms' charges, and gives any maximum of the density on a bond between two like atoms of a non-metal or metalloid to those atoms.", "Electrons between the atoms, as in an electride, count as an atom's unless the density has a maximum there.", "The remaining notes are on the crystal's structure and ground state.", "r²SCAN can give a metal moments that are too large, or that the real one lacks, and can choose the wrong order."], "structure": {"cell": {"a": 28.003, "b": 4.35, "c": 2.783, "beta": 93.83}, "sites": [["Ti", "4i", 0.09, 0, 0.6955], ["Ti", "4i", 0.2742, 0, 0.2243], ["V", "2a", 0, 0, 0], ["V", "4i", 0.3644, 0, 0.876], ["Mo", "4i", 0.1798, 0, 0.4325], ["Mo", "4i", 0.4547, 0, 0.6483]], "relaxed_in": "r²SCAN", "starting_structure": "a calculated one from the Alexandria database"}, "values": {"mean_charges_e": {"Ti": 0.95, "V": 0.31, "Mo": -1.19}, "charges_of_unlike_sites_e": {"Ti1": 1.01, "Ti2": 0.89, "V1": 0.39, "V2": 0.27, "Mo1": -1.41, "Mo2": -0.96}, "mean_basin_volumes_Å3": {"Ti": 11.3, "V": 13.2, "Mo": 21.1}}, "ground_state": {"method": "r²SCAN", "program": "our DFT code", "energy_above_hull_meV_per_atom": 40, "magnetic_order": "antiferromagnetic"}, "run_times": {"this_property": ["Our DFT code, r²SCAN single point with Bader charges (22 atoms, 288 k-points, spin-polarised): 3.2 min on 16 vCPUs (AMD EPYC)."]}}